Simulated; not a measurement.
{"formula": "ZrBr4", "space_group": "P2/c", "property": "effective masses", "method": {"name": "r²SCAN+rVV10 without spin–orbit coupling or phonons, as the bare bands' conductivity masses, averaged over each edge's carriers at 300 K", "program": "The DFT code and BoltzTraP2 26.3.1"}, "notes": ["A carrier's mass is the harmonic mean over directions.", "The distance to the next band is the least at one k-point, among the states within 0.1 eV of the edge.", "Coordinates of k are in the reciprocal axes of the conventional cell.", "The remaining notes are on the crystal's structure and ground state.", "The gap of a halide in r²SCAN+rVV10 is typically 25 to 35% too narrow, by our tests."], "caution": "Some of these results are doubtful; see the notes after them.", "values": {"electron_mass_mₑ": 3.8, "electron_masses_by_direction_mₑ": {"along c": 2.3, "normal to the bc plane": 4.6, "along b": 7.1}, "electron_density_of_states_mass_mₑ": 7.9, "effective_density_of_conduction_states_at_300_K_per_cm3": 5.6e+20, "conduction_bottom_at": "near k = (0.33, 0.11, −0.51)", "distance_to_the_next_conduction_band_eV": 0.0, "hole_mass_mₑ": 2.0, "hole_masses_by_direction_mₑ": {"along b": 1.4, "at 2° from [101]": 1.4, "at 3° from [10−1]": 22}, "hole_density_of_states_mass_mₑ": 3.5, "effective_density_of_valence_states_at_300_K_per_cm3": 1.7e+20, "valence_top_at": "Γ", "distance_to_the_next_valence_band_eV": 0.0}, "structure": {"cell": {"a": 6.675, "b": 7.765, "c": 6.548, "beta": 108.82}, "sites": [["Zr", "2e", 0, 0.1627, 0.25], ["Br", "4g", 0.2343, 0.1122, 0.9957], ["Br", "4g", 0.2573, 0.3677, 0.4855]], "relaxed_in": "r²SCAN+rVV10", "starting_structure": "a calculated one from the Open Quantum Materials Database"}, "ground_state": {"method": "r²SCAN+rVV10", "program": "dft", "energy_above_hull_meV_per_atom": 0, "magnetic_order": "none"}, "notes_on_the_results": {"on_the_method": {"known_error": "We have no test on bands as narrow as its electrons', whose masses depend strongly on the functional, and whose real carriers often hop as small polarons, while in our tests the holes' masses of nine semiconductors were 13% off HSE06's."}}, "run_times": {"this_property": ["r²SCAN+rVV10 single point with band energies, 5 runs (10 atoms, 36 k-points): from 5 s (bands at 62 k-points) to 30 s (bands at 320 k-points) on 16 vCPUs, summing to 58 s.", "r²SCAN+rVV10 single point with band energies (10 atoms, 36 k-points, bands at 1 k-point): 4 s on 4 vCPUs (AMD EPYC).", "BoltzTraP2, band interpolation and Boltzmann transport (10 atoms, 11 bands, 561 irreducible k-points): 7 s on 4 vCPUs (Intel Xeon).", "Together these used 16 vCPU-minutes."]}}